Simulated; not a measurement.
{"material": "amorphous SiO₂/largely crystalline HfO₂ with an oxide layer of 50% Al and 50% Mg", "family": "dipole layers between amorphous silica and largely crystalline hafnia", "design": {"dopant": "Al", "codopant": "Mg", "share": 50}, "added_cations_1e14_per_cm2": {"Al": 3.63, "Mg": 3.63}, "method": "Learned potentials made this structure. NEP89 quenched the two films, and PET-MAD relaxed them, and then, with every mass set to 25 u, melted the middle of the stack at 5000 K, held it at 3200 K for 4.5 ps, cooled it to 1400 K in 9 ps and then to 100 K, and relaxed it. r²SCAN at 500 eV (PAW, Γ point, dipole correction) then relaxed it for up to 12 steps, towards 0.12 eV/Å. Atoms tagged 0 stayed where the potentials put them, and those tagged 2 moved as one body. The undoped stacks' and crystalline oxides' values were calculated beforehand in the DFT code, with the same PAW files. A threshold shift is the vacuum step of a blank, which is the same stack with a layer of HfO₂, less this stack's.", "check_against_measurements": "This method missed its check: for six elements, differences between mean shifts were 0.32 V off, where 0.25 was allowed and predicting no change gives 0.44. That supports a large change's direction, and not its size. The other quantities are unchecked. Measured with Al alone, in other stacks: +40 mV for each 10¹⁴/cm² (Suarez-Segovia et al., IEEE Electron Device Letters), and +0.12 V for 0.56 nm of its oxide (Zheng et al., IEEE Transactions on Electron Devices, 2022).", "limits": "There is no silicon channel, gate metal or fixed charge, and the layer was put at the interface by hand. The potentials have no explicit long-range electrostatics. PET-MAD's energies favour large dipoles more than r²SCAN's do, so it probably exaggerates differences between layers. The slab's free faces can set its gap. The melt's height is fixed by an assumed volume for each oxide, which the added thickness mostly repeats.", "note": "This is one small glass. Its step scatters from glass to glass by 0.6 to 1.2 V, depending on the layer, so only the mean of many is a prediction. A state's shares are as the DFT code divides it among the atoms, and another division would give other shares.", "zero_of_the_shifts": "The blank only adds HfO₂ to HfO₂, which should shift nothing, yet its vacuum step lies 0.26 ± 0.05 V from that of the stack with no layer, for an unknown cause. So the zero of these shifts is unsure by about that much, and those from the blank were mostly more negative than the measured ones.", "threshold_shift_of_all_cells_V": {"mean": -0.264, "standard_error": 0.083, "cells": 128, "mean_from_the_stack_with_no_layer": 0.0}, "r2SCAN": {"vacuum_step_hafnia_less_silica_eV": -1.89, "slab_gap_eV": 3.807, "highest_filled_state_shares": {"O": 0.94, "Si": 0.04, "Hf": 0.0, "Al": 0.0, "Mg": 0.02}, "lowest_empty_state_shares": {"O": 0.39, "Si": 0.0, "Hf": 0.61, "Al": 0.0, "Mg": 0.0}, "threshold_shift_V": 0.346, "largest_force_left_eV_per_angstrom": 0.078, "dopants": {"Al": {"effective_coordination_number": 4.09, "oxygen_bond_angstrom": 1.781, "share_of_its_oxygens_on_Si": 0.4, "share_of_its_oxygens_on_Hf": 0.6}, "Mg": {"effective_coordination_number": 3.62, "oxygen_bond_angstrom": 1.991, "share_of_its_oxygens_on_Si": 0.54, "share_of_its_oxygens_on_Hf": 0.69}}, "Si_O_Si_bridges": 40, "oxygens_on_one_Si": 16, "O_O_bonds": 0}, "structure_from_the_learned_potentials": {"cell_angstrom": [10.5, 10.5, 28.0], "elements": "O Si Si Si O O O Si O O O O O O O Si O O Si Si O O Si O O Si O O Si O Si O Si O Si O O O Si O O O O O Si Si O O O Si O O O O Si O O Si O O O O O Si O Si O Si Si Si O O O O O Hf O Hf O O Hf Hf Hf Hf Hf O O O Hf O O O O Hf O Hf O O O O O O O O O O O O O Hf O Hf Hf O Hf Hf O O O O Hf Hf O O O Hf O O Hf O Hf Hf Hf O O O Hf O O O O Hf O O O Al Mg Mg Al Mg O O O O O O Mg Al O Al O O", "tags": "111010100110101011000100100011101000011111101111011010101000010100111010111121111111212121222221221212221222122122211111211122211122221122122121111111111111111111", "positions_angstrom": [[1.582, 7.245, 10.181], [7.211, 9.264, 10.362], [2.029, 8.26, 11.349], [6.634, 8.382, 7.399], [4.338, 10.368, 13.025], [3.826, 2.789, 8.714], [8.033, 0.168, 10.435], [9.465, 2.589, 8.167], [0.504, 2.255, 7.703], [9.228, 6.684, 12.744], [3.612, 5.01, 13.271], [0.215, 10.23, 7.66], [8.071, 7.979, 10.807], [9.564, 5.928, 5.979], [5.889, 9.4, 11.264], [0.152, 10.073, 6.025], [1.152, 3.705, 12.674], [7.395, 5.388, 11.207], [8.408, 1.641, 5.73], [4.251, 2.934, 7.174], [5.741, 6.997, 7.401], [1.995, 0.881, 12.445], [5.97, 5.375, 7.322], [7.142, 5.053, 6.258], [4.965, 6.118, 10.651], [5.689, 0.572, 5.992], [8.088, 7.968, 6.856], [10.138, 7.206, 8.29], [0.884, 0.386, 11.433], [4.874, 7.416, 14.058], [6.05, 5.016, 10.34], [8.391, 1.663, 7.365], [4.26, 2.64, 10.267], [6.766, 9.087, 8.841], [2.854, 0.858, 6.038], [1.548, 0.157, 5.366], [4.211, 0.313, 5.322], [1.235, 0.964, 9.906], [0.471, 6.305, 9.408], [3.01, 2.882, 17.092], [5.54, 3.492, 10.723], [10.014, 1.127, 11.859], [2.987, 3.313, 11.113], [4.683, 4.481, 6.875], [8.96, 7.568, 14.05], [6.118, 8.114, 14.816], [5.675, 9.54, 15.302], [9.293, 2.452, 9.8], [3.076, 2.492, 6.113], [7.682, 2.664, 13.672], [1.132, 4.894, 9.12], [6.43, 4.784, 8.758], [9.787, 5.909, 10.456], [9.149, 4.119, 7.77], [8.56, 6.506, 11.289], [2.651, 0.53, 7.648], [0.761, 9.285, 11.479], [9.586, 7.378, 6.756], [9.504, 0.503, 5.331], [8.792, 3.213, 5.331], [6.974, 1.133, 5.141], [4.451, 1.082, 10.641], [6.045, 9.573, 6.486], [4.472, 10.161, 11.439], [5.433, 1.809, 7.028], [8.686, 4.574, 6.276], [1.282, 2.524, 19.152], [8.666, 1.514, 11.042], [2.792, 3.745, 12.711], [1.196, 0.878, 8.282], [7.708, 2.313, 12.047], [10.424, 8.464, 5.859], [8.155, 3.061, 19.044], [4.618, 1.44, 15.458], [2.834, 0.322, 17.49], [8.259, 6.874, 17.287], [10.042, 1.298, 21.044], [2.847, 3.998, 18.775], [7.431, 8.096, 13.911], [4.683, 7.752, 19.166], [3.235, 9.109, 18.638], [10.162, 3.894, 18.716], [9.96, 9.228, 18.7], [1.267, 1.604, 16.979], [6.542, 5.078, 22.432], [9.563, 5.361, 17.43], [4.793, 9.03, 22.797], [4.757, 2.613, 19.243], [4.793, 7.662, 21.326], [4.091, 5.559, 15.919], [3.037, 3.827, 20.846], [6.541, 6.545, 21.038], [10.045, 3.827, 20.849], [10.041, 5.076, 22.435], [3.039, 1.298, 21.041], [2.947, 0.649, 14.168], [4.789, 3.78, 22.797], [1.294, 9.026, 22.798], [9.95, 8.785, 14.323], [10.04, 6.546, 21.042], [10.0, 2.518, 17.259], [1.294, 3.779, 22.809], [1.291, 0.969, 22.859], [8.291, 0.972, 22.858], [6.486, 7.33, 16.245], [8.288, 6.224, 22.856], [6.548, 3.825, 20.849], [4.792, 0.97, 22.851], [1.29, 5.105, 18.662], [4.792, 2.411, 21.325], [6.549, 9.074, 20.843], [4.574, 1.423, 17.59], [1.291, 7.661, 21.323], [1.29, 6.223, 22.856], [8.292, 7.663, 21.324], [2.937, 7.491, 14.912], [0.868, 4.366, 15.375], [3.413, 2.686, 13.779], [1.198, 1.698, 14.982], [1.348, 8.425, 19.119], [10.042, 10.323, 22.429], [4.929, 6.592, 17.489], [4.485, 5.112, 18.766], [9.13, 3.244, 14.041], [3.043, 6.547, 21.042], [6.544, 10.326, 22.428], [10.044, 9.075, 20.842], [0.365, 10.29, 17.026], [6.304, 3.96, 18.72], [8.43, 7.828, 19.12], [1.291, 2.414, 21.333], [8.294, 2.415, 21.33], [3.041, 10.322, 22.428], [8.297, 3.781, 22.807], [4.809, 10.401, 18.912], [6.811, 5.774, 18.183], [3.04, 5.075, 22.433], [6.545, 1.297, 21.038], [6.583, 0.82, 17.2], [4.793, 6.223, 22.859], [8.295, 9.029, 22.799], [4.698, 3.742, 15.1], [3.041, 9.074, 20.841], [2.144, 9.384, 14.958], [9.017, 6.45, 15.27], [6.237, 0.631, 15.443], [8.359, 1.557, 17.627], [6.71, 10.138, 19.148], [0.343, 3.185, 14.242], [4.298, 6.588, 12.328], [8.589, 0.133, 18.898], [6.375, 3.617, 14.067], [3.59, 8.025, 16.848], [9.637, 8.271, 16.952], [3.312, 9.166, 10.862], [5.723, 3.361, 16.893], [0.958, 3.663, 10.559], [0.435, 8.913, 15.761], [2.518, 7.536, 12.741], [0.06, 5.736, 15.922], [7.476, 1.281, 14.493], [1.152, 7.124, 15.745]]}, "structure_after_r2SCAN": {"cell_angstrom": [10.5, 10.5, 28.0], "elements": "O Si Si Si O O O Si O O O O O O O Si O O Si Si O O Si O O Si O O Si O Si O Si O Si O O O Si O O O O O Si Si O O O Si O O O O Si O O Si O O O O O Si O Si O Si Si Si O O O O O Hf O Hf O O Hf Hf Hf Hf Hf O O O Hf O O O O Hf O Hf O O O O O O O O O O O O O Hf O Hf Hf O Hf Hf O O O O Hf Hf O O O Hf O O Hf O Hf Hf Hf O O O Hf O O O O Hf O O O Al Mg Mg Al Mg O O O O O O Mg Al O Al O O", "tags": "111010100110101011000100100011101000011111101111011010101000010100111010111121111111212121222221221212221222122122211111211122211122221122122121111111111111111111", "positions_angstrom": [[1.535, 7.222, 10.15], [7.189, 9.248, 10.364], [1.948, 8.269, 11.288], [6.634, 8.382, 7.399], [4.253, 10.37, 13.004], [3.826, 2.789, 8.714], [8.022, 0.146, 10.448], [9.465, 2.589, 8.167], [0.504, 2.255, 7.703], [9.267, 6.673, 12.656], [3.545, 5.031, 13.162], [0.215, 10.23, 7.66], [8.053, 7.955, 10.774], [9.564, 5.928, 5.979], [5.856, 9.393, 11.258], [0.152, 10.073, 6.025], [1.073, 3.749, 12.564], [7.349, 5.379, 11.216], [8.408, 1.641, 5.73], [4.251, 2.934, 7.174], [5.741, 6.997, 7.401], [1.957, 0.892, 12.387], [5.97, 5.375, 7.322], [7.142, 5.053, 6.258], [4.915, 6.101, 10.594], [5.689, 0.572, 5.992], [8.088, 7.968, 6.856], [10.138, 7.206, 8.29], [0.829, 0.404, 11.405], [4.718, 7.525, 13.941], [6.017, 5.006, 10.331], [8.391, 1.663, 7.365], [4.24, 2.625, 10.258], [6.766, 9.087, 8.841], [2.854, 0.858, 6.038], [1.548, 0.157, 5.366], [4.211, 0.313, 5.322], [1.197, 1.007, 9.898], [0.448, 6.26, 9.373], [2.862, 2.96, 16.922], [5.512, 3.484, 10.726], [9.973, 1.149, 11.864], [2.943, 3.282, 11.062], [4.683, 4.481, 6.875], [8.856, 7.582, 13.907], [6.032, 8.151, 14.633], [5.784, 9.616, 15.13], [9.268, 2.45, 9.802], [3.076, 2.492, 6.113], [7.606, 2.781, 13.623], [1.139, 4.866, 9.084], [6.43, 4.784, 8.758], [9.727, 5.833, 10.368], [9.149, 4.119, 7.77], [8.542, 6.472, 11.229], [2.651, 0.53, 7.648], [0.693, 9.306, 11.391], [9.586, 7.378, 6.756], [9.504, 0.503, 5.331], [8.792, 3.213, 5.331], [6.974, 1.133, 5.141], [4.421, 1.065, 10.625], [6.045, 9.573, 6.486], [4.431, 10.146, 11.423], [5.433, 1.809, 7.028], [8.686, 4.574, 6.276], [1.11, 2.614, 18.983], [8.622, 1.508, 11.042], [2.707, 3.769, 12.621], [1.196, 0.878, 8.282], [7.627, 2.275, 12.037], [10.424, 8.464, 5.859], [7.98, 3.141, 18.896], [4.535, 1.484, 15.337], [2.676, 0.392, 17.27], [8.093, 6.952, 17.141], [9.847, 1.413, 20.881], [2.683, 4.092, 18.603], [7.301, 7.987, 13.674], [4.501, 7.854, 19.01], [3.052, 9.202, 18.468], [9.985, 3.972, 18.559], [9.771, 9.328, 18.536], [1.093, 1.695, 16.829], [6.347, 5.192, 22.27], [9.391, 5.443, 17.306], [4.598, 9.144, 22.634], [4.566, 2.724, 19.088], [4.598, 7.776, 21.164], [3.916, 5.657, 15.793], [2.842, 3.942, 20.684], [6.346, 6.66, 20.875], [9.85, 3.942, 20.687], [9.846, 5.191, 22.273], [2.845, 1.413, 20.879], [2.857, 0.68, 14.12], [4.594, 3.895, 22.635], [1.099, 9.141, 22.636], [9.768, 8.856, 14.188], [9.846, 6.661, 20.88], [9.824, 2.615, 17.092], [1.099, 3.894, 22.647], [1.096, 1.084, 22.696], [8.097, 1.087, 22.695], [6.343, 7.354, 16.067], [8.093, 6.339, 22.694], [6.354, 3.94, 20.687], [4.598, 1.085, 22.688], [1.121, 5.182, 18.479], [4.597, 2.526, 21.163], [6.354, 9.189, 20.681], [4.398, 1.5, 17.462], [1.096, 7.776, 21.161], [1.096, 6.337, 22.694], [8.097, 7.778, 21.162], [2.778, 7.529, 14.808], [0.761, 4.45, 15.278], [3.284, 2.727, 13.724], [1.049, 1.78, 14.847], [1.164, 8.528, 18.959], [9.847, 10.438, 22.267], [4.783, 6.694, 17.347], [4.312, 5.214, 18.608], [9.037, 3.443, 13.891], [2.848, 6.662, 20.879], [6.349, 10.441, 22.266], [9.849, 9.19, 20.68], [0.197, 10.377, 16.879], [6.135, 4.06, 18.569], [8.236, 7.936, 18.96], [1.096, 2.528, 21.17], [8.099, 2.53, 21.168], [2.846, 10.437, 22.266], [8.102, 3.896, 22.645], [4.601, 10.501, 18.803], [6.647, 5.869, 18.055], [2.846, 5.19, 22.271], [6.35, 1.412, 20.876], [6.395, 0.885, 17.139], [4.598, 6.338, 22.697], [8.1, 9.144, 22.637], [4.562, 3.827, 14.977], [2.846, 9.189, 20.679], [1.973, 9.435, 14.828], [8.885, 6.5, 15.153], [6.166, 0.732, 15.363], [8.186, 1.649, 17.454], [6.53, 10.22, 18.966], [0.241, 3.283, 14.124], [4.202, 6.628, 12.231], [8.422, 0.24, 18.747], [6.255, 3.69, 13.952], [3.469, 8.141, 16.691], [9.442, 8.372, 16.794], [3.275, 9.137, 10.844], [5.584, 3.439, 16.753], [0.894, 3.604, 10.476], [0.266, 8.991, 15.62], [2.379, 7.534, 12.685], [-0.084, 5.802, 15.822], [7.488, 1.487, 14.605], [0.986, 7.203, 15.654]]}, "run_times": ["melt and quench of 2 cells with the learned potential PET-MAD, 64 runs (162 atoms): 2,383 to 5,736 s each on 4 vCPUs (AMD EPYC, Intel Xeon).", "r²SCAN relaxation, 128 runs (162 atoms): 90 to 1,083 s each on 16 vCPUs (AMD EPYC, Intel Xeon).", "HSE06 single point, 4 runs (162 atoms): 473 to 665 s each on 16 vCPUs (AMD EPYC, Intel Xeon)."]}